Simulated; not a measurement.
{"property": "adsorption energy", "adsorbate": "WOCl4", "adsorbate_name": "tetrachlorooxotungsten", "adsorbate_formula": "Cl4OW", "surface": "Ir(111), with a quarter layer of O in fcc hollows (2×2)", "series": ["Adsorption of compounds of W on Ir(111), with a quarter layer of O in fcc hollows (2×2), changing the ligands"], "definition": "The energy of the slab with one adsorbate, less those of the relaxed clean slab and the free adsorbate, so that a negative one means binding. It has no zero-point, thermal or spin–orbit term.", "method": "Plane-wave PAW DFT, with a dipole correction and Gaussian smearing of 0.2 eV, extrapolated to none. r²SCAN+rVV10 relaxed the slabs at a cutoff of 570 eV with a shifted 2×2 mesh, and their energies are single points with a shifted 3×3 mesh. rev-vdW-DF2 and vdW-DF2 each relaxed the lowest structure and its references again, with no search of its own (so a looser form may be lower in it) and with the slab scaled to its own lattice, at 510 eV (570 for vdW-DF2). The free adsorbate is in a box, at Γ with 0.01 eV of smearing. The DFT code's cutoffs are the middle of a smooth edge, and its single points have its search for lower electronic states. The slab's runs have no spin, and that with the adsorbate was tested for a magnetic state.", "slab": "The slab was cut from the bulk crystal, with 4 atomic layers. The lowest 2 are held at the bulk's places. Its cell has 64 Ir and 4 O, and one adsorbate on one side, which is 0.98 per nm².", "search": "The learned potential PET-MAD with D3 and another learned potential proposed poses from 208 starts and 48 further moves. DFT took a few steps in 13 trials, and went on to relax 6. The search was for the whole molecule, and didn't look for its reactions, whose products may lie much lower. Starts were put in contact, so a barrier may lie between the gas and a structure here.", "known_errors": "This sort of face wasn't checked against measurements. On others r²SCAN+rVV10 mostly bound small adsorbates too strongly, with mean errors of 23% for atoms, radicals and CO on bare metals, 31% for other molecules there and 41% on bare conducting compounds. Against the RPA on its own structures, on Cu, Ru, Mo and TiN, r²SCAN+rVV10 bound molecules more strongly by 0.42 eV on average (44%, in 38 cases), and atoms and radicals by 0.45 eV (12%, in 17). rev-vdW-DF2 did so by 21% and 13%. In 70 random cases, two searches that were at least as thorough as this one differed by over 0.05 eV in five (by up to 1.2 eV, or about 50%), and in a sixth only one of them found a minimum with the molecule whole. So a lower structure is missed in a few per cent or more. In 25 cases, 1.3 to 2 times the area moved the energy by 0.02 eV on average (1%), and 0.19 at most. On ten metallic faces two more held layers moved CO's and O's energies by 0.06 eV on average (2%), and by 0.13 at most. ", "doubts": ["Some of these results are doubtful; see the notes after them."], "adsorption_energy_eV": {"r²SCAN+rVV10": -2.7, "rev-vdW-DF2": -2.34, "vdW-DF2": null}, "why_null": {"vdW-DF2": "It didn't keep this form in that functional. It is split into Cl3OW (bonded to the surface's Ir and O) and Cl (bonded to the surface's Ir). Within the adsorbate 1 W–Cl bond opened. Within the slab 2 Ir–O bonds opened."}, "agreement": "The 2 functionals agree on the sign. They span 0.36 eV, or 13% of r²SCAN+rVV10's value.", "lower_product_from_another_start": {"about": "So in r²SCAN+rVV10 the whole adsorbate is at best metastable. The barrier to this wasn't calculated and may be high, and other products may lie lower.", "binding": "It is split into Cl3OW (bonded to the surface's Ir and O) and Cl (bonded to the surface's Ir). Within the adsorbate 1 W–Cl bond opened. Within the slab 2 Ir–O bonds opened.", "energy_from_the_same_zero_eV": {"r²SCAN+rVV10": -3.01, "rev-vdW-DF2": -2.62, "vdW-DF2": -1.92}}, "in_r²SCAN+rVV10": {"geometry": {"about": "A bond here is a distance within 0.4 Å of the sum of two covalent radii, or 0.3 Å with H.", "binding": "Its W is bonded to 1 O of the surface; 2 of its Cl are each bonded to 1 Ir of the surface. Within the slab 2 Ir–O bonds opened.", "bonds_to_the_surface": {"adsorbate W (which had bonds to 4 Cl and 1 O) to surface O (which had bonds to 3 Ir)": {"ang": [1.8], "bond_index_ICOBI": [1.2]}, "adsorbate Cl (which had bonds to 1 W) to surface Ir": {"ang": [2.34], "bond_index_ICOBI": [0.44]}, "adsorbate Cl (which had bonds to 1 W) to surface Ir (which had 1 O among its neighbours)": {"ang": [2.4], "bond_index_ICOBI": [0.36]}}, "height_of_its_lowest_Cl_over_the_outermost_O_ang": 0.93, "its_most_changed_bonds_free_and_adsorbed_ang": {"W–Cl": [[2.286, 2.823], [2.286, 2.581], [2.286, 2.258], [2.286, 2.305]], "W–O": [[1.672, 1.686]]}, "largest_move_in_the_slab_but_for_H_ang": {"O": 1.68}, "shortest_distance_to_its_periodic_images_ang": 7.29}, "parts_of_the_energy_eV": {"straining_the_slab": 2.04, "straining_the_adsorbate": 3.26, "joining_the_two_in_those_shapes": -8.0}, "rVV10's_term_within_the_whole_eV": -0.68, "bader_charges_e": {"net_on_the_adsorbate's_atoms": 0.04, "at_its_closest_bonds_before_and_after": {"adsorbate W (which had bonds to 4 Cl and 1 O)": [2.61, 2.69], "surface O (which had bonds to 3 Ir)": [-0.83, -0.98], "surface Ir": [-0.06, 0.13], "adsorbate Cl (which had bonds to 1 W)": [-0.47, -0.45]}}, "dipole_of_the_free_adsorbate_debye": 0.61, "work_function_clean_and_covered_eV": [5.76, 6.42], "d_band_centre_of_the_clean_site_from_the_fermi_level_eV": {"Ir": -2.27}, "vibrations": {"about": "Harmonic and unscaled. The slab is fixed but for atoms bonded to the adsorbate (unless 6.5 or more times as heavy as their partner), so some modes are partly the slab's. The zero-point change is with all of it fixed. The adsorbed list has only modes with over 12% of their kinetic energy on the adsorbate, so it may lack the W–O stretching against the surface, in which mostly the slab's lighter atom moves. Modes against the surface are rough, and those under 100 cm⁻¹ aren't listed.", "free_per_cm": [1059, 404, 388, 385, 325, 263, 263, 227, 160, 157, 157], "adsorbed_per_cm": [1025, 399, 382, 355, 334, 307, 278, 239, 227, 207, 164, 152, 150, 146, 142, 138, 136, 130, 125, 112, 103], "change_of_zero_point_energy_on_adsorption_eV": 0.02}, "other_relaxed_structures": [{"binding": "Its W is bonded to 1 O of the surface; 2 of its Cl are each bonded to 1 Ir of the surface. Within the slab 2 Ir–O bonds opened.", "closest_bonds": ["adsorbate W (which had bonds to 4 Cl and 1 O) to surface O (which had bonds to 3 Ir), 1.79 Å", "adsorbate Cl (which had bonds to 1 W) to surface Ir (which had 1 O among its neighbours), 2.36 Å"], "energy_from_the_same_zero_eV": -2.53}, {"binding": "Its W is bonded to 1 O of the surface; its O is bonded to 1 Ir of the surface; 1 of its Cl is bonded to 1 Ir of the surface. Within the slab 2 Ir–O bonds opened.", "closest_bonds": ["adsorbate W (which had bonds to 4 Cl and 1 O) to surface O (which had bonds to 3 Ir), 1.81 Å", "adsorbate O (which had bonds to 1 W) to surface Ir, 1.98 Å"], "energy_from_the_same_zero_eV": -2.39}], "structure": {"about": "In Å, from the slab's nearest atom, with z along the outward normal.", "cell_ang": [[10.844, 0.0, 0.0], [-5.422, 9.391, 0.0], [0.0, 0.0, 29.0]], "adsorbate": ["W 0.11 -0.70 1.65", "O 1.40 0.18 2.29", "Cl -1.69 0.35 2.51", "Cl 1.64 -2.38 0.42", "Cl 0.05 -2.45 3.15", "Cl -1.67 -2.48 0.39"], "nearest_atoms_of_the_slab": ["O 0.00 0.00 0.00", "Ir -1.47 -2.41 -1.94", "Ir 1.28 -2.43 -1.96", "O -4.19 -0.86 -0.73", "O -1.48 -5.54 -0.72", "Ir 3.95 -2.39 -2.03", "Ir -4.20 -2.48 -1.95", "Ir -2.89 -4.74 -1.95", "Ir 2.58 -4.76 -1.96", "Ir 2.65 -0.03 -2.04", "Ir -2.81 -0.01 -1.96", "Ir -0.06 -4.78 -1.96", "Ir -0.10 -0.04 -1.98"]}}, "as_the_other_functionals_relaxed_it": {"rev-vdW-DF2": {"lattice_longer_by_percent": 0.6, "bond_from_its_W_to_O_ang": 1.81}}, "orbital_levels_from_the_vacuum_eV": {"about": "An empty level within 1.2 eV of the vacuum is left out.", "r²SCAN+rVV10": {"free_adsorbate": {"highest_filled": -7.93, "lowest_empty": -5.57}}}, "notes_on_the_results": {"doubts": ["It counts as whole, but has 1 W–Cl bond stretched by over 18%, and so has gone part of the way to a reaction."]}, "runs_below": "They are those on the slab with its adsorbate, and any that ran out of memory. The references' had like inputs, and are left out with their warnings. The first steps were stopped after six on purpose, which the DFT code can call a failure.", "run_times": ["relaxations with a learned potential, and not DFT (74 atoms): 18 s on one shared H100.", "search for poses with the learned potential PET-MAD-S 1.6.0 and D3 (74 atoms): 824 s on 16 vCPUs (AMD EPYC).", "r²SCAN+rVV10 first steps from several poses in the DFT code, 4 runs (74 atoms): 650 to 1,384 s each on 8 vCPUs (AMD EPYC, Intel Xeon).", "r²SCAN+rVV10 relaxation (74 atoms): 205 s on 8 vCPUs (Intel Xeon).", "r²SCAN+rVV10 forces at displaced structures, for vibrations, in the DFT code (74 atoms): 4,565 s on 8 vCPUs (AMD EPYC).", "r²SCAN+rVV10 single point (74 atoms): 1,358 s on 16 vCPUs (AMD EPYC).", "r²SCAN+rVV10 single point, 3 runs (74 atoms): 410 to 966 s each on 8 vCPUs (AMD EPYC, Intel Xeon).", "rev-vdW-DF2 relaxation, 2 runs (74 atoms): 154 to 242 s each on 8 vCPUs (AMD EPYC).", "rev-vdW-DF2 single point, 2 runs (74 atoms): 122 to 170 s each on 8 vCPUs (AMD EPYC, Intel Xeon).", "vdW-DF2 relaxation, 2 runs (74 atoms): 212 to 524 s each on 8 vCPUs (AMD EPYC, Intel Xeon).", "vdW-DF2 single point, 2 runs (74 atoms): 167 s each on 16 vCPUs (Intel Xeon)."]}